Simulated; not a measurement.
{"formula": "Tl5Br4Cl", "space_group": "Immm", "property": "band gap", "method": {"name": "HSE06, without phonons or spin–orbit coupling, but for the values that name the coupling", "program": "dft", "known_error": "In our tests on ten halides of Tl or Pb, HSE06 without spin–orbit coupling missed the measured gap by 0.3 eV on average, either way."}, "notes": ["The change that spin–orbit coupling makes to the gap is from HSE06 made self-consistent with it.", "In our tests on five halides of Tl or Pb, HSE06's gap with the coupling was 0.4 to 1.0 eV narrower than the measured one.", "Coordinates of k are in the reciprocal axes of the conventional cell."], "values": {"band_gap_eV": 2.75, "gap_type": "direct", "valence_top_at": "zone-boundary point k = (0.5, 0.5, 0)", "conduction_bottom_at": "zone-boundary point k = (0.5, 0.5, 0)", "least_direct_gap_eV": 2.75, "band_gap_with_spin_orbit_eV": 2.51, "least_direct_gap_with_spin_orbit_eV": 2.51}, "structure": {"cell": {"a": 4.64, "b": 6.555, "c": 23.115}, "sites": [["Tl", "2a", 0, 0, 0], ["Tl", "4i", 0, 0, 0.2024], ["Tl", "4i", 0, 0, 0.4059], ["Br", "4j", 0.5, 0, 0.1009], ["Br", "4j", 0.5, 0, 0.3041], ["Cl", "2d", 0.5, 0, 0.5]], "relaxed_in": "r²SCAN+rVV10", "starting_structure": "a calculated one from the Alexandria database"}, "ground_state": {"method": "r²SCAN+rVV10", "program": "dft", "energy_above_hull_meV_per_atom": 36, "band_gap_eV": 2.32, "band_gap_with_spin_orbit_eV": 2.08, "magnetic_order": "none"}, "notes_on_the_results": {"notes": ["The valence bands are as high at the zone-boundary point k = (0, 0.5, 0.5), to within 0.01 eV."]}, "run_times": {"this_property": ["HSE06 single point with band energies, 2 runs (10 atoms): 9 s (25 k-points, bands at 4 k-points) and 29 s (15 k-points, bands at 2 k-points) on 16 vCPUs.", "HSE06+SOC single point with band energies (10 atoms, 15 k-points, bands at 2 k-points): 40 s on 16 vCPUs (AMD EPYC).", "Together these used 21 vCPU-minutes."]}}